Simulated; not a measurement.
{"formula": "Nb6RuPt", "space_group": "Pm-3", "property": "optical response and colour of a metal", "method": {"name": "r²SCAN", "program": "dft", "known_error": "In our tests on 21 metals, its reflectance near 633 nm missed the measured one by 4 percentage points in the median, but by 19 to 28 in copper, TiN and AuAl₂, and in an earlier test by 38 in VN."}, "notes": ["The spectrum is that of independent particles, without local fields or spin–orbit coupling. The free electrons' damping isn't calculated, but taken as 0.1 eV. The transitions between bands are smeared by 0.1 eV, and their lifetimes, which would smooth peaks and dips, are left out.", "A reflectance is a flat surface's at normal incidence, and the colour is that of its mirror reflection in daylight. They and ε are means over polarisations. The film is free-standing and has that mean ε, and the sunlight is AM1.5G. The sphere is far smaller than the wavelength, and a value for a range is a mean over photon energy.", "The lowest plasmon is taken as the first energy at which ε₁ rises through zero with an ε₂ under 2, or under 5 if that zero is sharp. The strongest peak of energy loss can lie far higher. Over 8 eV ε₁ often grazes zero, so the plasmon can be many eV wide, and another zero could have counted. Its energy hasn't been tested against measurement."], "structure": {"cell": {"a": 5.159}, "sites": [["Nb", "6f", 0.2476, 0, 0.5], ["Ru", "1a", 0, 0, 0], ["Pt", "1b", 0.5, 0.5, 0.5]], "relaxed_in": "r²SCAN", "starting_structure": "a calculated one, made by putting other elements into a structure from the Materials Project or the Crystallography Open Database and relaxing it with the learned potential PET-OMat"}, "values": {"unscreened_plasma_energy_of_free_electrons_eV": 3.79, "lowest_plasmon_eV": 22.0, "interband_onset_eV": null, "reflectance_percent": {"450 nm": 64, "550 nm": 68, "633 nm": 68, "650 nm": 68}, "permittivity_at_633_nm": {"ε1": -9.1, "ε2": 39}, "interband_ε2": {"0.5 eV": 108, "0.75 eV": 81, "1 eV": 64, "1.25 eV": 57, "1.5 eV": 49, "2 eV": 37, "3 eV": 19, "5 eV": 13}, "plasmonic_quality_−ε1/ε2_at_633_nm": 0.23, "colour_CIELAB": {"L*": 85, "a*": -1, "b*": 2, "C*": 3}, "sunlight_absorbed_by_an_opaque_piece_percent": 32, "daylight_through_a_10_nm_film_percent": 11, "absorption_of_a_small_sphere_in_water_um2_per_um3": {"400 to 700 nm": 9.4, "700 to 1350 nm": 2.7}, "mean_interband_ε2_from_800_to_2500_nm": 69}, "ground_state": {"method": "r²SCAN", "program": "dft", "energy_above_hull_meV_per_atom": 0, "magnetic_order": "none"}, "notes_on_the_results": {"notes": ["The mean ε₁ first rises through zero at 0.36 eV, but with an ε₂ of 132 that is too damped to count as a plasmon. The lowest zero that is sharp, or has little loss, is the plasmon at 22.00 eV.", "Up to 8 eV, the mean ε₂ of the transitions between bands has a local peak of 14 at 5.2 eV. It is already over 1 at 0.3 eV, the lowest energy that is looked at, so no onset is given. A clear window, in which it stays under 1 just above the plasmon, is looked for only where the plasmon lies under 5 eV.", "The absorption of a small sphere of it in water has no strong, clear peak between 0.5 and 5 eV, but rises to 41 μm² per μm³ by 5 eV. The sphere's plasmon needs ε₁ near −3.5 and a small ε₂."]}, "run_times": {"this_property": ["r²SCAN single point with independent-particle optics (8 atoms, 432 k-points, 139 bands, k·p interpolation between the k-points): 47 s on 4 vCPUs (AMD EPYC)."]}}